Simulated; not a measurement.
{"title": "Diffusion of Au through ZrB₂, by Zr vacancies", "series": ["Au in conducting borides, oxides and phosphides, on a metal's site", "Guests in ZrB₂, on the Zr site"], "method": "Plane-wave PAW DFT in our DFT code, in a neutral periodic cell of the ideal crystal, of fixed size, at 0 K, with no zero-point energy or spin–orbit coupling. The learned potential PET-OMat-S 1.0 proposed starting structures, and gives none of the values. r²SCAN relaxed them with quicker settings: a 2×2×2 k-mesh, a smearing of 0.2 eV, coarser grids, larger cores for a host's late metals, and plane waves that fade out around 390 eV. r²SCAN's energies are single points at those structures, on a 5×5×5 mesh (interpolated from a coarser one) with that cutoff at 450 eV and a search for lower electronic and magnetic states, and are extrapolated from a smearing of 0.1 eV to none. PBEsol, RPBE and optB86b-vdW gave single points on the coarse mesh, with spin only where r²SCAN has moments and with those structures stretched to each one's own lattice, and take r²SCAN's correction for the mesh.", "search": "The potential found 23 forms and tried 142 paths between them. r²SCAN then made 29 relaxations, screened the saddles that could matter by single points, and made 21 climbing-image elastic bands, from bent starts. No saddle's vibrations were calculated. The search allows one vacancy, within 5.8 Å of the guest, and at most one host atom on a wrong site, so it leaves out clusters of vacancies. This is diffusion through the perfect lattice, while in a real film grain boundaries are often much faster.", "definitions": "The migration barrier is the highest saddle of the lowest path found on which the guest can travel without end, over the defect's lowest form. The pair has to travel as a whole, so the vacancy must also get round the guest, or leave it and come back. A binding energy is positive where the two attract. The activation energies are the highest saddle over the lone guest on its site, with and without the cost of making the vacancy, and hold at low temperature while few guests are paired. But where a vacancy costs less than the binding energy, most guests on these sites are paired in equilibrium, so the one with equilibrium vacancies counts from the pair, and equals the migration barrier. Clusters aren't allowed for. A guest that prefers another sort of site has to pay that difference too. A removed host atom goes to a reservoir at either of two limits. Each is where the host meets that pure element (hexagonal close-packed Zr; α-rhombohedral B) or, if that comes first, where the other element's vacancies cost nothing. Each method has its own limits, which are named as in r²SCAN. These are outer bounds, which ignore antisites, the host's other compounds and any that the guest would form. A relaxation volume is by how much the defect would swell the crystal at a fixed shape (which the bulk modulus also assumes), and directions are on the conventional cell's three axes.", "known_errors": "Against measurements, the main method's activation energies with equilibrium vacancies, taken at a pure element's chemical potential or midway between the two and not at these records' narrower limits, were 51% off on average (2.25 eV, and at worst 101% too high, for Mo in MoSi₂) for 10 cases in TiC, ZrC, NbC, NiAl, MoSi₂, TiSi₂, CoSi₂ and TiN, and 9 were too high. That misses our mark for the values. The other functionals erred alike. The cell's size and the search's limits explain a part. The rest, which wasn't tested, is probably that real samples are off stoichiometry, and diffuse by clusters of defects or along boundaries. So diffusion in a real film may be many decades faster. The barrier wasn't checked apart from the other terms. In tests, a final mesh 1.6 times as dense moved 9 barriers by 0.01 eV on average (0.4% of their size, and 0.03 eV at most), and 21 vacancies' formation energies by 0.03 eV on average (1.4% of their size, and 0.13 eV at most). Cells of twice the size moved 14 barriers by 0.09 eV on average (3.0% of their size, and 0.39 eV at most), and 12 vacancies' formation energies by 0.07 eV on average (2.3% of their size, and 0.29 eV at most). VASP in our DFT code's place moved 7 barriers by 0.01 eV on average (0.3% of their size, and 0.02 eV at most), and 4 vacancies' formation energies by 0.01 eV on average (0.3% of their size, and 0.02 eV at most). The search can miss a lower path or form. Of 53 routes that a test searched again, twice as hard and with other potentials, 4 ended with a saddle or a resting form over 0.1 eV lower, and 2 with one that much higher, by up to 23% of the barrier. Binding energies are less sure in proportion. The denser mesh moved 7 of them by 0.03 eV on average (9% of their size, and 0.06 eV at most), and the larger cells moved 10 by 0.04 eV (10%, and 0.14 eV at most).", "host": {"name": "ZrB₂", "structure": "AlB₂ type", "space_group": "P6/mmm (191)", "r²SCAN lattice constants, Å": [3.168, 3.168, 3.551], "r²SCAN bulk modulus, GPa": 243, "supercell": "192 sites, at least 12.67 Å from their images", "formation energy, eV per atom": {"r²SCAN": -1.07, "PBEsol": -1.08, "RPBE": -1.0, "optB86b-vdW": -1.05}, "r²SCAN mean Bader charges, e": {"Zr": 1.65, "B": -0.83}, "r²SCAN chemical potentials, in eV from the pure elements'": {"Zr-rich": {"Zr": 0.0, "B": -1.6}, "B-rich": {"Zr": -3.2, "B": 0.0}}}, "values": {"migration barrier, eV": {"r²SCAN": 4.77, "PBEsol": 4.86, "RPBE": 4.64, "optB86b-vdW": 4.73}, "vacancy's formation energy, eV": {"against pure Zr": {"r²SCAN": 5.22, "PBEsol": 5.71, "RPBE": 5.01, "optB86b-vdW": 5.39}, "Zr-rich": {"r²SCAN": 5.22, "PBEsol": 5.71, "RPBE": 5.01, "optB86b-vdW": 5.39}, "B-rich": {"r²SCAN": 2.02, "PBEsol": 2.47, "RPBE": 2.02, "optB86b-vdW": 2.24}}, "activation energy with equilibrium vacancies, eV": {"Zr-rich": {"r²SCAN": 9.34, "PBEsol": 10.04, "RPBE": 9.08, "optB86b-vdW": 9.58}, "B-rich": {"r²SCAN": 6.14, "PBEsol": 6.8, "RPBE": 6.09, "optB86b-vdW": 6.42}}, "binding energy of the lowest pair, eV": {"r²SCAN": 0.65, "PBEsol": 0.53, "RPBE": 0.58, "optB86b-vdW": 0.55}, "activation energy at a fixed concentration of vacancies, eV": {"r²SCAN": 4.12, "PBEsol": 4.33, "RPBE": 4.07, "optB86b-vdW": 4.18}, "r²SCAN binding energy of a pair 5.49 Å apart, partly with the quicker settings, eV": -0.2, "the path's highest hop that moves the guest": {"in which": "an atom of Zr moves 3.17 Å and the guest moves 2.29 Å", "its top over the lowest pair, eV": {"r²SCAN": 4.77, "PBEsol": 4.86, "RPBE": 4.64, "optB86b-vdW": 4.73}}, "directions": "That barrier is for travel within the (0 0 1) plane or any equivalent. A vacancy that goes further than 5.8 Å from the guest wasn't tried, and might open more directions at that barrier.", "migration barrier in all three dimensions (an upper bound), eV": {"r²SCAN": 8.19, "PBEsol": 8.45, "RPBE": 7.87, "optB86b-vdW": 8.21}, "agreement": "r²SCAN, PBEsol, RPBE and optB86b-vdW put the migration barrier from 4.64 to 4.86 eV, a spread of 5% of r²SCAN's value."}, "rates": {"about": "Each is log₁₀ of a rate in s⁻¹, as ν exp(−E/kT) with that functional's energy. ν is 3.4 THz, the frequency in a sine-shaped well of the limiting hop's r²SCAN height, length and mass. That leaves out the entropy and the number of equivalent hops, which can add two or more decades, and an error of 0.1 eV is 0.75 decades at 400 °C.", "one pair's passages over the highest saddle": {"100 °C": {"r²SCAN": -51.9, "PBEsol": -53.1, "RPBE": -50.2, "optB86b-vdW": -51.3}, "400 °C": {"r²SCAN": -23.2, "PBEsol": -23.9, "RPBE": -22.2, "optB86b-vdW": -22.9}, "800 °C": {"r²SCAN": -9.9, "PBEsol": -10.3, "RPBE": -9.3, "optB86b-vdW": -9.7}}}, "the lowest form, in r²SCAN": {"form": "The guest lies off the sites, 0.88 Å from the nearest. Empty sites: Zr (0.9 Å from the guest), Zr (2.3 Å from the guest).", "guest's nearest atoms' distances, Å": {"B": [2.21, 2.21, 2.21, 2.21, 2.71, 2.71, 2.71, 2.72], "Zr": [2.82, 2.83]}, "guest's Bader charge, e": -0.25, "guest's Bader volume, Å³": 18.4, "guest's moment, μB": 0.0, "relaxation volume, Å³": -0.4, "atoms around the guest (x y z from it, Å)": "B -0.44 -1.10 -1.87; B -0.44 -1.10 1.87; B 1.18 -0.17 -1.87; B 1.17 -0.17 1.87; B -2.01 -0.15 -1.82; B -2.01 -0.15 1.82; B 1.14 1.67 -1.82; B 1.14 1.67 1.82; Zr -1.99 -2.00 0.00; Zr 2.73 0.73 0.00; B -0.44 2.58 -1.80; B -0.44 2.58 1.80; B -2.01 1.67 -1.80; B -2.01 1.67 1.80; B -0.42 -2.89 -1.80; B -0.42 -2.89 1.80; B 2.72 -1.08 -1.79; B 2.72 -1.08 1.79"}, "the highest saddle, in r²SCAN": {"on a hop in which": "an atom of Zr moves 3.17 Å and the guest moves 2.29 Å", "guest's nearest atoms' distances, Å": {"B": [2.3, 2.3, 2.45, 2.45, 2.45, 2.45, 2.84, 2.84, 2.84, 2.84], "Zr": [2.74, 2.76, 2.76]}, "guest's Bader charge, e": -0.46, "guest's Bader volume, Å³": 16.8, "guest's moment, μB": 0.0, "relaxation volume, Å³": 4.4, "atoms around the guest (x y z from it, Å)": "B 1.14 -0.66 -1.88; B 1.14 -0.66 1.88; B 1.09 1.19 -1.84; B 1.09 1.19 1.84; B -0.48 -1.54 -1.84; B -0.48 -1.54 1.84; Zr -2.38 1.37 0.00; Zr 2.75 0.27 0.00; Zr 1.14 -2.52 0.00; B -0.55 2.10 -1.84; B -0.55 2.10 1.84; B -2.09 -0.57 -1.84; B -2.09 -0.57 1.84; Zr 1.00 2.96 0.00; Zr -2.07 -2.34 0.00; B -2.08 1.20 -2.15; B -2.08 1.20 2.15"}, "path": {"about": "Energies here are r²SCAN's with the quicker settings, over form A, which is the lowest with the final ones. These hops can be repeated without end, and each round advances the guest by 1.58 Å along [1 1 0] on average.", "forms": {"A": {"energy, eV": 0.0, "form": "The guest lies off the sites, 0.88 Å from the nearest. Empty sites: Zr (0.9 Å from the guest), Zr (2.3 Å from the guest)."}}, "hops": [{"from": "A", "to": "A", "in which": "the guest moves 1.41 Å", "top, eV": 0.18}, {"from": "A", "to": "A", "in which": "an atom of Zr moves 3.17 Å and the guest moves 2.29 Å", "top, eV": 4.71}]}, "run_times": ["r²SCAN relaxation of the perfect supercell, in our DFT code (192 atoms): 78 s on 16 vCPUs (AMD EPYC).", "r²SCAN single points at the full cutoff, on the fine mesh with a search for lower electronic states, and on the coarse mesh, in our DFT code, 6 runs (191 to 192 atoms): 702 to 1,561 s each on 16 vCPUs (AMD EPYC, AMD EPYC 9755).", "single points in PBEsol, RPBE, optB86b-vdW, in our DFT code, 4 runs (191 to 192 atoms): 159 to 917 s each on 8 vCPUs (AMD EPYC, AMD EPYC 9755, Intel Xeon).", "relaxations of a reference crystal or molecule in each functional, in our DFT code, 8 runs (1 to 36 atoms): 7 to 37 s each on 8 vCPUs (AMD EPYC, Intel Xeon).", "a search for forms and paths with the learned potential PET-OMat-S 1.0, which only proposes structures (191 atoms): 3,732 s on 8 vCPUs (AMD EPYC).", "a stretch of the search for the lowest path, which is many r²SCAN relaxations and elastic bands, in our DFT code, 7 runs (191 atoms): 2,605 to 3,693 s each on 16 vCPUs (Intel Xeon).", "a search for single sites' forms with the learned potential PET-OMat-S 1.0, which only proposes structures, 2 runs (191 to 192 atoms): 193 to 496 s each on 4 vCPUs (AMD EPYC, Intel Xeon).", "r²SCAN relaxations of one site, in our DFT code, 2 runs (191 to 192 atoms): 77 to 171 s each on 8 vCPUs (AMD EPYC)."]}